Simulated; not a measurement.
{"formula": "K2TbDySe4", "space_group": "P2/m", "property": "electric field gradients and quadrupole couplings", "method": {"name": "r²SCAN+rVV10", "program": "our DFT code", "known_error": "In our tests on 74 crystals, 83 quadrupole couplings of various elements lay typically 10% from the measured ones, and within 25% four times in five, though small ones can be far off."}, "notes": ["The gradients are for atoms at rest. Vzz is the tensor's principal value of largest size. A coupling is the size of eQVzz/h, for the isotope's tabulated quadrupole moment Q (Stone, IAEA, INDC(NDS)-0833, 2021). A site's number counts its element's sites in the structure's order.", "Any hyperfine field from the 4f moments of Tb and Dy is left out.", "The remaining notes are on the crystal's structure and ground state.", "Tb and Dy are calculated as trivalent, with their 4f electrons held in the core, so those moments and levels are left out. Their PAW files are pslibrary's, regenerated with an added f projector that was set by agreement with VASP.", "The gap in r²SCAN+rVV10 is usually too narrow, but the 4f levels that are left out, above all Pr's and Tb's, can really lie inside a wide gap, and make the real one narrower still."], "structure": {"cell": {"a": 7.233, "b": 4.174, "c": 7.929, "beta": 107.7}, "sites": [["K", "1a", 0, 0, 0], ["K", "1e", 0.5, 0.5, 0], ["Tb", "1f", 0, 0.5, 0.5], ["Dy", "1g", 0.5, 0, 0.5], ["Se", "2m", 0.2372, 0, 0.7083], ["Se", "2n", 0.265, 0.5, 0.2922]], "relaxed_in": "r²SCAN+rVV10", "starting_structure": "a calculated one from the Alexandria database"}, "values": {"sites": {"K1": {"Vzz_1e21_V_per_m2": -1.43, "asymmetry": 0.01, "Vzz_axis": "at 47° to its shortest bond (to Se)", "isotope": "39K", "quadrupole_coupling_size_MHz": 2.08, "highest_NQR_line_MHz": 1.04}, "K2": {"Vzz_1e21_V_per_m2": -1.46, "asymmetry": 0.02, "Vzz_axis": "at 47° to its shortest bond (to Se)", "isotope": "39K", "quadrupole_coupling_size_MHz": 2.13, "highest_NQR_line_MHz": 1.06}, "Tb": {"Vzz_1e21_V_per_m2": null}, "Dy": {"Vzz_1e21_V_per_m2": null}, "Se1": {"Vzz_1e21_V_per_m2": 0.27, "asymmetry": 0.46}, "Se2": {"Vzz_1e21_V_per_m2": -0.27, "asymmetry": 0.74}}}, "ground_state": {"method": "r²SCAN+rVV10", "program": "our DFT code", "energy_above_hull_meV_per_atom": 0, "magnetic_order_without_4f_moments": "none"}, "notes_on_the_results": {"notes": ["In 10²¹ V/m², Vzz comes out as +2.26 (asymmetry 0.08) at Tb and +2.11 (asymmetry 0.06) at Dy. That isn't given as a value, since the 4f electrons are frozen as a round shell, which leaves out their own gradient."]}, "run_times": {"this_property": ["Our DFT code, r²SCAN+rVV10 single point with electric field gradients (8 atoms, 168 k-points): 32 s on 4 vCPUs (Intel Xeon)."]}}